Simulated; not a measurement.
{"formula": "HfZrO4", "space_group": "P2_1", "property": "point defect", "of": {"defect": "Sb on Zr's site"}, "method": {"name": "HSE06 supercell at one k-point, with the atoms relaxed from where r²SCAN left them after a search in PBEsol, and corrected for its size, with r²SCAN's changes of energy in a larger supercell of 192 atoms", "program": "VASP 6.6.1, with our DFT code for the band gap and the permittivities, and pydefect 0.10.1 for the correction", "known_error": "Twenty donors' levels were 0.13 eV from measured ones on average, but the eight deeper than 0.1 eV were 0.3 off and the worst 1.2; those tests had no larger supercell and no relaxation in the hybrid. This method failed a later check on impurities of many sorts, though it would have passed without the cases in Ge. It missed 11 of 52 measured levels, and we allowed at most a fifth. With each missed one put at a band edge, it was off by 17% of the gap on average, and a guess of mid-gap by 24%. That leaves out 54 more, which it hadn't settled or hadn't been run for. Of the 33 in hosts other than Ge it missed 2, and was off by 9%, against that guess's 24%."}, "notes": ["Charges from +1 to −1 were calculated, in a supercell of 96 atoms whose images lie 10.5 Å apart. There, at one mean-value k-point, away from Γ, VASP relaxed 21 defect structures with PBEsol, and then, with r²SCAN, the best at each charge that the defect held. A relaxation stops, often at its first step in the second functional, once it is predicted to gain under 4 meV more in the first or 8 meV in the second, and that gain is counted. One that runs out of steps may have up to 50 meV left. The size correction (after Kumagai and Oba) uses a static permittivity of 20 to 26 by axis.", "Only the nearest neighbours are listed, so longer bonds may be left out.", "The remaining notes are on the crystal's structure and ground state.", "The gap in r²SCAN is typically 20 to 30% too narrow, by our tests."], "caution": "Some of these results are doubtful; see the notes after them.", "values": {"host_band_gap_eV": 5.74, "stable_charges": [1, -1], "transition_levels": [{"charges": "+1/-1", "above_valence_band_eV": 3.21, "below_conduction_band_eV": 2.52}]}, "structure": {"cell": {"a": 5.051, "b": 5.078, "c": 5.267, "beta": 90.03}, "sites": [["Hf", "2a", 0.2324, 0, 0.032], ["Zr", "2a", 0.2341, 0.5011, 0.4687], ["O", "2a", 0.0367, 0.2498, 0.7327], ["O", "2a", 0.0386, 0.7501, 0.7709], ["O", "2a", 0.428, 0.1387, 0.3662], ["O", "2a", 0.4338, 0.6433, 0.133]], "relaxed_in": "r²SCAN", "starting_structure": "an ordered model of a disordered alloy, made by putting other elements into a structure from the Materials Project or the Crystallography Open Database and relaxing it with the learned potential PET-OMat"}, "ground_state": {"method": "r²SCAN", "program": "our DFT code", "energy_above_hull_meV_per_atom": 19, "magnetic_order": "none"}, "notes_on_the_results": {"notes": ["VASP then relaxed the perfect cell and three of the defect's structures in HSE06, on the same lattice. The perfect cell's atoms moved by up to 0.03 Å, which gained 0.05 eV, and the defect's structures were given the same moves beforehand. The valence-band top is the perfect cell's highest level, moved by r²SCAN's step from its k-point to the true top. The gap of 5.74 eV is HSE06's by our DFT code on r²SCAN's structure, plus the 0.03 eV by which relaxing widened it at the cell's k-point. These values leave out spin–orbit coupling, which narrows the ground state's gap by 0.03 eV.", "With r²SCAN, VASP also relaxed the states that are stable or nearly so in a larger supercell, of 192 atoms whose images lie 14.3 Å apart, and corrected them likewise. That changed their energies by 0.00 eV at +1, 0.00 eV at 0 and −0.04 eV at −1. HSE06 wasn't run in that cell, and its energies at those charges are given the same changes.", "As the Fermi level rises through the gap, the defect's charge goes from +1 to −1. (+1/−1) lies 3.21 eV above the valence-band top and 2.52 eV below the conduction-band bottom. It takes more than one electron at once (negative U), and there the charge 0 lies 0.37 eV higher.", "Counting from the valence-band top, the study from r²SCAN's energies, in HSE06's gap of 5.71 eV on r²SCAN's structure, has (+1/−1) at 3.15 eV.", "At a charge of +1, it has 6 O at 1.96 to 2.10 Å, where Zr had 7 O at 2.04 to 2.28 Å (of which 1 O is now 2.74 Å away). At a charge of −1, it has 5 O at 2.07 to 2.38 Å, where Zr had 7 O at 2.04 to 2.28 Å (of which 2 O are now 2.53 to 2.65 Å away).", "The defect's own relaxation in HSE06 gained 0.11 eV at +1, 0.01 eV at 0 and 0.03 eV at −1.", "The following capture's numbers are only for information, and aren't settled, since one of its two states isn't counted as stable. At a charge of 0 the defect can capture an electron from the conduction-band bottom, which frees 2.89 eV. The atoms then move, by 2.1 amu^½ Å in mass-weighted distance, and give 1.21 eV to phonons, so the emission peaks at 1.68 eV. Of that relaxation, 0.30 eV is the correction for the cell's size, mostly for the ions' polarisation beyond it. The motion and its forces are only those within the cell. By the forces that set off that motion, the phonons' mean energy is 68 meV, and so the Huang–Rhys factor is 18. That makes the band 0.68 eV wide at half its height in the cold, and 0.73 eV at 300 K. The two states' parabolas cross 0.58 eV up, which is the classical barrier to capture without light. Any error in HSE06's gap passes into these energies. This capture is at the level (0/−1), 2.85 eV above the valence-band top and 2.89 eV below the conduction-band bottom. That isn't among the levels above, since the state at a charge of 0 misses being stable by 0.37 eV where it comes nearest. In that state, with one unpaired electron and 35% of the atoms' spin on one Sb, it has 6 O at 2.04 to 2.27 Å, where Zr had 7 O at 2.04 to 2.28 Å (of which 1 O is now 2.55 Å away).", "HSE06 often makes so wide a gap too narrow, by a few tenths of an eV or, in the widest, by over 2 eV, so levels may lie further from one edge or both than is given, and one just inside the true gap may be missed.", "The functionals r²SCAN, HSE06 and DD-RSH-CAM agree that this defect can turn positive (a donor level) or negative (an acceptor level), and that it is stable at a charge of +1 and −1. A level counts here however deep it is, and needn't dope the crystal. The one level that can be compared is (+1/−1): r²SCAN, HSE06 and DD-RSH-CAM put it 55%, 56% and 59% of the way up their gaps, and differ by 4% of the gap. These results aren't independent: each hybrid starts from r²SCAN's structures and spins and tries no other charge, and r²SCAN takes HSE06's band edges."]}, "run_times": {"this_property": ["Our DFT code, r²SCAN single point (12 atoms, 90 k-points): 17 s on 4 vCPUs (Intel Xeon Platinum 8488C).", "Our DFT code, HSE06 single point with band energies (12 atoms, 36 k-points, bands at 9 k-points): 2.0 min on 16 vCPUs (AMD EPYC).", "Our DFT code, r²SCAN single point with band energies (12 atoms, 128 k-points, bands at 4 k-points): 21 s on 4 vCPUs (Intel Xeon).", "Our DFT code, r²SCAN DFPT Γ-point phonons, permittivity and Born charges with their ground state (12 atoms, 90 k-points, further k-points of its own for the field's response): 1.8 min on 4 vCPUs (Intel Xeon 6975P-C).", "pydefect, finite-size charge corrections, 26 runs: 2 to 3 s each on 4 vCPUs (AMD EPYC), summing to 70 s.", "Its runs, timed or not, include those on the perfect crystal, and the semilocal search for the defect's structures."]}}